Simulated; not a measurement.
{"formula": "La2NiGeO6", "space_group": "C2/m", "property": "effective masses", "method": {"name": "r²SCAN+U without spin–orbit coupling or phonons, as the bare bands' conductivity masses, averaged over each edge's carriers at 300 K", "program": "The DFT code and BoltzTraP2 26.3.1", "known_error": "We have no test on magnets, whose masses depend strongly on the functional and the U."}, "notes": ["A carrier's mass is the harmonic mean over directions.", "The distance to the next band is the least at one k-point, among the states within 0.1 eV of the edge.", "The masses are averaged over magnetic domains.", "The moments are held in their order, which a real crystal may have lost at 300 K. Another order, even of nearly the same energy, can halve or double a heavy mass.", "These masses can depend strongly on the U, and with the same U two codes differed by a quarter in one of our tests. Real carriers in such a crystal may hop as small polarons, which are left out.", "The remaining notes are on the crystal's structure and ground state.", "In our tests on oxides of divalent Mn or Ni, the gap in r²SCAN with a U was mostly too narrow, by up to 1.8 eV.", "r²SCAN+U can choose the wrong magnetic order, or give one to a crystal that really has none."], "values": {"electron_mass_mₑ": 2.4, "electron_masses_by_direction_mₑ": {"normal to the bc plane": 1.6, "along c": 3.0, "along b": 3.0}, "electron_density_of_states_mass_mₑ": 2.9, "effective_density_of_conduction_states_at_300_K_per_cm3": 1.3e+20, "distance_to_the_next_conduction_band_of_its_spin_eV": 0.37, "hole_mass_mₑ": 1.3, "hole_masses_by_direction_mₑ": {"normal to the bc plane": 0.85, "along c": 1.8, "along b": 1.9}, "hole_density_of_states_mass_mₑ": 2.7, "effective_density_of_valence_states_at_300_K_per_cm3": 1.1e+20, "distance_to_the_next_valence_band_of_its_spin_eV": 0.15}, "structure": {"cell": {"a": 9.505, "b": 5.469, "c": 5.549, "beta": 125.39}, "sites": [["La", "4i", 0.2498, 0, 0.7443], ["Ni", "2a", 0, 0, 0], ["Ge", "2d", 0, 0.5, 0.5], ["O", "4i", 0.2611, 0, 0.1871], ["O", "8j", 0.0405, 0.2583, 0.3028]], "relaxed_in": "r²SCAN+U (U = 2.4 eV on Ni)", "starting_structure": "a calculated one from the Alexandria database"}, "ground_state": {"method": "r²SCAN+U", "program": "dft", "energy_above_hull_meV_per_atom": 0, "magnetic_order": "antiferromagnetic"}, "notes_on_the_results": {"notes": ["The magnetic cell is twice as large as the crystal's primitive cell. That folds the bands, so the next band can be the same one, brought from another wavevector."]}, "run_times": {"this_property": ["r²SCAN+U single point with band energies, 6 runs (20 atoms, 192 k-points, spin-polarised): from 20 s (bands at 1 k-point) to 57 s (bands at 290 k-points) on 16 vCPUs (AMD EPYC), summing to 4.5 min.", "BoltzTraP2, band interpolation and Boltzmann transport (20 atoms, 10 bands, 625 irreducible k-points): 10 s on 4 vCPUs (AMD EPYC).", "Together these used 73 vCPU-minutes."]}}